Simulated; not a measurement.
{"formula": "NH4Be2(BO3)F2", "space_group": "R3", "property": "effective masses", "method": {"name": "r²SCAN+rVV10 without spin–orbit coupling or phonons, as the bare bands' conductivity masses, averaged over each edge's carriers at 300 K", "program": "The DFT code and BoltzTraP2 26.3.1", "known_error": "We have no test on bands as narrow as its holes', whose masses depend strongly on the functional, and whose real carriers often hop as small polarons, while in our tests the electrons' masses of 12 semiconductors were 8% off HSE06's."}, "notes": ["A carrier's mass is the harmonic mean over directions.", "The distance to the next band is the least at one k-point, among the states within 0.1 eV of the edge.", "Values are capped at 50 mₑ. A heavier mass is only rough, and the interpolation's noise can make it far too light.", "Coordinates of k are in the reciprocal axes of the conventional cell.", "The remaining notes are on the crystal's structure and ground state.", "The gap in r²SCAN+rVV10 is typically 20 to 30% too narrow, by our tests."], "values": {"electron_mass_mₑ": 0.58, "electron_masses_by_direction_mₑ": {"in the ab plane": 0.63, "along c": 0.5}, "electron_density_of_states_mass_mₑ": 0.57, "effective_density_of_conduction_states_at_300_K_per_cm3": 1.1e+19, "conduction_bottom_at": "Γ", "distance_to_the_next_conduction_band_eV": 2.04, "hole_mass_mₑ": 3.9, "hole_masses_by_direction_mₑ": {"in the ab plane": 2.6, "along c": "over 50"}, "hole_density_of_states_mass_mₑ": 7.0, "effective_density_of_valence_states_at_300_K_per_cm3": 4.7e+20, "valence_top_at": "near k = (0, 0, 0.9)", "distance_to_the_next_valence_band_eV": 0.0}, "structure": {"cell": {"a": 4.439, "c": 18.847}, "sites": [["N", "3a", 0, 0, 0], ["H", "3a", 0, 0, 0.0538], ["H", "9b", 0.08, 0.5424, 0.6493], ["Be", "3a", 0, 0, 0.1939], ["Be", "3a", 0, 0, 0.8011], ["B", "3a", 0, 0, 0.4986], ["O", "9b", 0.025, 0.6679, 0.1653], ["F", "3a", 0, 0, 0.2762], ["F", "3a", 0, 0, 0.7213]], "relaxed_in": "r²SCAN+rVV10", "starting_structure": "a calculated one from the Open Quantum Materials Database"}, "ground_state": {"method": "r²SCAN+rVV10", "program": "dft", "energy_above_hull_meV_per_atom": 0, "magnetic_order": "none"}, "notes_on_the_results": {"notes": ["Holes, whose edge lies at a point near k = (0, 0, 0.9): 2.65 mₑ in the ab plane and 71 along c, with a harmonic mean of 3.91. Their density-of-states mass, with all bands and valleys, is 7.05 mₑ. At the edge's own wavevector, the next band lies 0.03 eV lower. Among the states within 0.1 eV of the edge, that vertical distance falls to zero."]}, "run_times": {"this_property": ["r²SCAN+rVV10 single point with band energies, 2 runs (13 atoms, 81 k-points): 4 s (bands at 1 k-point) and 6 s (bands at 86 k-points) on 4 vCPUs (AMD EPYC).", "r²SCAN+rVV10 single point with band energies, 4 runs (13 atoms, 81 k-points): from 5 s (bands at 94 k-points) to 10 s (bands at 320 k-points) on 16 vCPUs (AMD EPYC), summing to 33 s.", "BoltzTraP2, band interpolation and Boltzmann transport (13 atoms, 3 bands, 311 irreducible k-points): 6 s on 4 vCPUs (Intel Xeon).", "Together these used 9.9 vCPU-minutes."]}}